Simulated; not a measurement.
{"material": "amorphous Si₁₄As₁₁Te₇₅", "family": "selector and phase-change alloys", "design": {"base": "Te", "second": "As", "second_percent": 11, "third": "Si", "third_percent": 14, "fourth": null, "fourth_percent": 0}, "nominal_atomic_percent": {"As": 11.0, "Si": 14.0, "Te": 75.0}, "method": "One cell of this glass, which learned potentials quenched from the melt and DFT then relaxed. One cell's values scatter about the glass's. The melts were cooled under a load, which was chosen to bring six trial glasses near their measured densities. So fast a quench leaves more disorder than a real glass has, and the composition may really crystallise or unmix. VASP then calculated the cells in r²SCAN+rVV10 at one k-point, without spin. A cell counts as relaxed if no force is over 0.15 eV/Å. A learned potential proposes how the ions follow a strain or a field, and directions in which it slides are pinned. That can leave one cell's modulus a fifth too high. The moduli are Voigt's averages, an upper bound. Neighbours are counted within 0.4 Å of the sum of their covalent radii but not across four-membered rings, and their means are over the atoms. The mean bond length averages each kind of bond's median. The formation energy is from the elements' crystals and molecules, whose runs had their own cutoff and k-meshes, with no correction. The electrons' responses are plain r²SCAN's. The spectrum is of independent electrons on a finer mesh, with the empty bands raised by HSE06's shift. Tauc's line is fitted where α is 100,000 to 400,000 per cm. The index is at 1550 nm, from that spectrum alone. The index leaves out the defects' absorption, below the Tauc gap or under 0.25 eV in r²SCAN. A nearly gapless cell's index can be a fifth from the others'.", "check_against_measurements": {"summary": "Against measurements on chalcogenide films and glasses, this method's mean error, and its root-mean-square error in a change, were: density 3% low and 4% (32 cases, and 1 with no value); Young's modulus 14% low and 20% (32 cases); index 7% high and 11% (18 cases); dielectric constant κ 4% high and 24% (8 cases, and 2 with no value); Tauc gap 22% low and 29% (27 cases). Over amorphous materials of all sorts, they were 1% high and 2% for 50 bond lengths, and 1% high and 13% for 53 coordination numbers. Between like materials the Tauc gap did no better than predicting no change. There were too few cases to judge dielectric constant κ. No formation energy or thermal conductivity was compared.", "properties": {"density": {"bar": "met", "least_change_taken_as_resolved": "10%"}, "Young's modulus": {"bar": "missed, with an error in a change of 20%, against a bar of 13% and 44% for predicting no change", "least_change_taken_as_resolved": "22%"}, "refractive index": {"bar": "missed, with an error in a change of 11%, against a bar of 3.5% and 22% for predicting no change", "least_change_taken_as_resolved": "13%"}, "mean bond length": {"bar": "missed, with an error in a change of 2.7% among films, against a bar of 2% and 22% for predicting no change", "least_change_taken_as_resolved": "4%"}, "mean coordination number": {"bar": "missed, with an error in a change of 13% (15% among films), against a bar of 10% and 69% for predicting no change", "least_change_taken_as_resolved": "17%"}}, "failed": {"Tauc gap, between like materials": "an error in a change of 29%, against a bar of 9% and 24% for predicting no change"}}, "atoms_in_the_cell": {"As": 10, "Si": 14, "Te": 74}, "density_g_per_cm3": 5.169, "youngs_modulus_gpa": 20.594, "mean_coordination": 2.49, "mean_bond_length_angstrom": 2.652, "formation_energy_ev_per_atom": 0.071, "bulk_modulus_gpa": 15.571, "shear_modulus_gpa": 8.047, "failures": [], "structure_from_the_learned_potential": {"cubic_cell_side_angstrom": 14.919, "positions_angstrom": {"As": [[0.945, 6.381, 13.085], [8.901, 9.639, 9.797], [9.016, 9.219, 1.81], [12.678, 8.164, 11.877], [6.473, 14.892, 5.799], [1.883, 4.561, 14.52], [1.273, 1.082, 10.143], [8.3, 12.831, 11.697], [7.38, 5.773, 12.947], [4.781, 11.18, 11.943]], "Si": [[0.892, 11.933, 6.34], [5.706, 4.241, 9.961], [3.967, 9.266, 3.716], [6.329, 12.198, 10.456], [8.073, 11.02, 13.27], [9.687, 11.872, 10.043], [1.598, 11.374, 4.177], [7.807, 3.763, 6.983], [14.148, 2.79, 12.57], [3.884, 5.036, 13.275], [0.46, 13.99, 9.222], [13.09, 11.276, 2.456], [11.606, 7.369, 8.331], [5.12, 12.754, 13.758]], "Te": [[7.268, 7.192, 2.309], [4.055, 11.807, 3.755], [14.736, 10.758, 13.737], [8.794, 0.994, 14.089], [1.886, 3.385, 5.561], [7.54, 3.18, 4.475], [12.85, 14.037, 9.122], [0.151, 12.828, 2.707], [5.311, 4.666, 3.415], [14.048, 7.926, 7.919], [11.067, 7.618, 2.223], [3.533, 1.176, 0.071], [0.68, 0.71, 12.732], [12.043, 1.974, 11.459], [3.587, 7.287, 12.356], [11.872, 14.244, 4.972], [12.093, 3.185, 4.103], [2.245, 10.55, 7.98], [13.43, 3.517, 14.895], [10.191, 1.196, 3.603], [6.425, 9.263, 12.576], [4.054, 5.921, 5.521], [13.277, 11.746, 6.567], [13.147, 6.505, 13.908], [7.674, 13.679, 3.779], [2.89, 6.69, 8.451], [14.34, 1.101, 1.156], [10.998, 5.725, 6.517], [11.394, 12.238, 13.804], [9.653, 5.424, 3.244], [12.155, 11.615, 10.548], [10.164, 9.682, 13.591], [13.833, 1.308, 5.299], [8.104, 9.577, 4.243], [5.608, 2.88, 7.838], [7.052, 12.083, 0.392], [5.463, 0.154, 12.87], [5.899, 4.492, 14.665], [5.663, 1.157, 1.919], [2.42, 10.113, 14.509], [4.943, 13.032, 6.913], [9.38, 11.941, 5.073], [5.094, 14.167, 9.48], [1.33, 11.874, 10.265], [4.33, 0.562, 4.323], [9.239, 13.513, 8.14], [14.16, 2.169, 8.887], [7.958, 4.061, 11.022], [12.654, 9.833, 4.51], [10.229, 9.369, 7.575], [2.044, 6.241, 1.622], [2.905, 12.853, 0.029], [0.062, 8.161, 10.542], [9.747, 5.266, 14.004], [14.838, 5.382, 5.286], [5.213, 8.44, 5.728], [1.324, 14.364, 6.846], [6.719, 10.504, 8.602], [14.43, 5.278, 2.574], [8.854, 0.835, 9.798], [13.59, 9.365, 0.897], [5.605, 6.689, 9.265], [9.18, 3.306, 0.911], [1.735, 1.894, 2.344], [11.166, 6.431, 10.597], [11.479, 0.551, 13.832], [4.8, 8.449, 1.467], [1.471, 8.864, 4.053], [11.115, 12.664, 1.653], [1.663, 4.164, 8.273], [3.85, 3.326, 11.376], [0.066, 4.731, 11.162], [9.894, 2.589, 7.919], [8.226, 6.25, 7.251]]}}, "structure_relaxed_by_dft": {"cubic_cell_side_angstrom": 15.037, "positions_angstrom": {"As": [[1.234, 5.606, 12.482], [8.732, 9.855, 9.769], [9.361, 9.426, 1.578], [13.193, 8.24, 11.904], [6.522, 0.055, 5.828], [2.179, 4.372, 14.559], [1.412, 1.034, 9.903], [8.244, 13.055, 11.783], [7.817, 5.993, 12.983], [4.697, 11.472, 12.165]], "Si": [[0.626, 11.878, 6.24], [5.855, 4.46, 10.02], [4.044, 9.349, 3.752], [6.231, 12.448, 10.619], [8.133, 11.156, 13.246], [9.573, 12.088, 10.076], [1.488, 11.324, 4.139], [7.992, 3.846, 7.006], [13.885, 2.045, 12.744], [4.1, 5.263, 13.422], [0.234, 14.112, 9.178], [13.14, 10.871, 2.352], [11.64, 7.75, 8.387], [5.214, 13.023, 13.974]], "Te": [[7.377, 7.372, 2.29], [3.946, 11.887, 3.93], [0.172, 10.724, 13.711], [8.719, 0.854, 14.836], [1.937, 3.498, 5.86], [7.649, 3.348, 4.483], [12.757, 14.427, 9.464], [14.944, 12.64, 2.619], [5.218, 4.599, 3.391], [13.98, 8.686, 8.084], [11.375, 7.612, 2.016], [3.909, 1.446, 0.249], [1.079, 0.838, 12.514], [11.923, 0.487, 12.541], [3.127, 7.501, 12.798], [11.883, 14.293, 5.136], [12.149, 3.203, 4.112], [2.157, 10.776, 7.938], [13.749, 3.184, 14.997], [10.221, 1.217, 3.888], [6.344, 9.489, 12.597], [4.117, 5.984, 5.462], [13.177, 11.478, 6.387], [13.968, 6.336, 13.632], [7.63, 13.721, 3.797], [3.087, 7.03, 8.426], [14.922, 0.983, 1.264], [11.206, 5.935, 6.678], [11.368, 12.433, 14.137], [9.736, 5.719, 3.316], [12.044, 11.893, 10.627], [10.314, 9.888, 13.309], [13.864, 1.367, 5.324], [8.283, 9.511, 3.942], [5.79, 3.026, 7.931], [7.209, 12.183, 0.353], [5.654, 0.33, 13.112], [6.197, 4.936, 14.772], [5.998, 1.135, 2.104], [2.643, 10.492, 14.963], [4.785, 13.527, 7.1], [9.543, 12.192, 5.104], [5.019, 14.482, 9.701], [0.935, 11.884, 10.149], [4.385, 0.64, 4.384], [9.186, 13.693, 8.125], [14.304, 2.332, 8.957], [8.079, 4.135, 11.145], [12.624, 9.353, 4.332], [10.046, 9.545, 7.519], [2.162, 6.239, 1.406], [3.083, 13.249, 0.279], [0.101, 7.513, 10.308], [10.103, 5.105, 14.033], [14.99, 5.393, 5.182], [5.445, 8.476, 5.649], [0.943, 14.343, 6.728], [6.519, 10.807, 8.687], [14.723, 5.291, 2.465], [8.814, 0.934, 9.734], [13.858, 9.234, 0.564], [5.742, 6.906, 9.404], [9.212, 3.478, 0.995], [2.003, 2.123, 2.558], [11.146, 6.971, 10.724], [11.411, 0.321, 0.273], [4.875, 8.663, 1.466], [1.569, 8.804, 4.108], [10.872, 11.968, 1.835], [1.688, 4.637, 8.428], [3.958, 3.609, 11.457], [13.684, 3.985, 11.131], [10.046, 2.636, 7.988], [8.44, 6.326, 7.31]]}}, "run_times": ["melt and quench on a learned NEP in LAMMPS, and an anneal on PET-MAD-S 1.6, 6 runs (97 to 102 atoms): 869 to 1,373 s each on 4 vCPUs (AMD EPYC).", "r²SCAN+rVV10 relaxation in VASP, 6 runs (97 to 102 atoms): 1,097 to 2,362 s each on 16 vCPUs (AMD EPYC, Intel Xeon).", "r²SCAN response to a field in VASP, 4 runs (97 to 102 atoms): 4,176 to 7,148 s each on 16 vCPUs (AMD EPYC).", "r²SCAN+rVV10 force constants in VASP, 4 runs (97 to 102 atoms): 641 to 827 s each on 16 vCPUs (AMD EPYC, Intel Xeon).", "r²SCAN+rVV10 elastic constants in VASP, 5 runs (97 to 102 atoms): 1,042 to 1,364 s each on 16 vCPUs (AMD EPYC, Intel Xeon).", "HSE06 levels in VASP, 4 runs (97 to 102 atoms): 172 to 233 s each on 16 vCPUs (AMD EPYC, Intel Xeon).", "r²SCAN optical spectrum in VASP, 4 runs (97 to 102 atoms): 410 to 594 s each on 16 vCPUs (Intel Xeon).", "r²SCAN+rVV10 elastic constants in VASP, with no result: 1,276 s on 16 vCPUs (Intel Xeon)."]}